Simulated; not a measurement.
{"formula": "Ba3Fe2TeO9", "space_group": "P6_3mc", "property": "electronic permittivity and Born charges", "method": {"name": "HSE06 perturbation theory, with the ions held, on the structure from r²SCAN+U (U = 2.5 eV on Fe), in its magnetic order", "program": "dft", "known_error": "In our tests of HSE06 on 15 magnetic insulators, beside four in which it gave no value or didn't finish, the electronic permittivity was typically 6% from the measured one, and no crystal's mean error was much over 10%, except in two compounds of Eu, whose values were 20 and 51% too high."}, "notes": ["The indices and the reflectance, at normal incidence, hold well below the gap and above the vibrations, and the polarisability is by Clausius and Mossotti's relation. A single permittivity is a mean over directions, and the single index and the reflectance follow from the mean electronic permittivity. The principal indices are listed lowest first, and the birefringence is their spread.", "Tensors have x along a and y in the plane of a and b, and a Born tensor is that of the atom at its site's listed position, with a row for each direction of the field. An element's sites are numbered in the structure's order.", "The structure's stability wasn't tested in HSE06.", "The values leave out spin–orbit coupling.", "The remaining notes are on the crystal's structure and ground state.", "In our tests on oxides, the gap in r²SCAN with a U missed measured ones by 0.5 eV on average, and was about as often too wide as too narrow.", "r²SCAN+U can choose the wrong magnetic order, or give one to a crystal that really has none."], "values": {"electronic_permittivity": 4.38, "refractive_index": 2.09, "principal_refractive_indices": [2.062, 2.11, 2.11], "birefringence": 0.048, "reflectance_below_the_gap": 0.125, "electronic_polarisability_Å3_per_formula_unit": 26.1, "electronic_permittivity_tensor": [[4.45, 0, 0], [0, 4.45, 0], [0, 0, 4.25]], "born_charges_e": [{"site": "Ba1", "mean": 2.75, "tensor": [[2.8, 0, 0], [0, 2.8, 0], [0, 0, 2.64]]}, {"site": "Ba2", "mean": 2.85, "tensor": [[2.9, 0, 0], [0, 2.9, 0], [0, 0, 2.75]]}, {"site": "Ba3", "mean": 2.8, "tensor": [[2.86, 0, 0], [0, 2.86, 0], [0, 0, 2.67]]}, {"site": "Fe1", "mean": 4.34, "tensor": [[4.63, 0, 0], [0, 4.63, 0], [0, 0, 3.75]]}, {"site": "Fe2", "mean": 3.67, "tensor": [[3.65, 0, 0], [0, 3.65, 0], [0, 0, 3.7]]}, {"site": "Te", "mean": 5.0, "tensor": [[4.71, 0, 0], [0, 4.71, 0], [0, 0, 5.57]]}, {"site": "O1", "mean": -2.56, "tensor": [[-3.25, 0.81, 0.83], [0.81, -2.31, -0.48], [0.53, -0.3, -2.12]]}, {"site": "O2", "mean": -2.36, "tensor": [[-2.65, 0.48, -0.68], [0.48, -2.1, 0.4], [-0.71, 0.41, -2.35]]}, {"site": "O3", "mean": -2.21, "tensor": [[-2.13, 0.17, -0.03], [0.17, -1.93, 0.02], [-0.08, 0.05, -2.56]]}]}, "structure": {"cell": {"a": 5.783, "c": 14.256}, "sites": [["Ba", "2a", 0, 0, 0], ["Ba", "2b", "1/3", "2/3", 0.1522], ["Ba", "2b", "1/3", "2/3", 0.8367], ["Fe", "2a", 0, 0, 0.2383], ["Fe", "2b", "1/3", "2/3", 0.6057], ["Te", "2b", "1/3", "2/3", 0.4072], ["O", "6c", 0.1647, 0.8353, 0.668], ["O", "6c", 0.173, 0.827, 0.3327], ["O", "6c", 0.4844, 0.5156, 0.4927]], "relaxed_in": "r²SCAN+U (U = 2.5 eV on Fe)", "starting_structure": "a calculated one from the Materials Project"}, "ground_state": {"method": "r²SCAN+U", "program": "dft", "energy_above_hull_meV_per_atom": 0, "magnetic_order": "antiferromagnetic"}, "run_times": {"this_property": ["HSE06 single point (30 atoms, 18 k-points, spin-polarised): 66 s on 16 vCPUs (AMD EPYC).", "HSE06 DFPT permittivity and Born charges with their ground state (30 atoms, 18 k-points, further k-points of its own for the field's response, spin-polarised): 7.0 min on 32 vCPUs (AMD EPYC).", "Together these used 4.0 vCPU-hours."]}}